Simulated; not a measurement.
{"formula": "ZrCu2P2", "space_group": "Cmcm", "property": "electric field gradients and quadrupole couplings", "method": {"name": "r²SCAN", "program": "dft", "known_error": "In our tests on 74 crystals, 83 quadrupole couplings of various elements lay typically 10% from the measured ones, and within 25% four times in five, though small ones can be far off."}, "notes": ["The gradients are for atoms at rest. Vzz is the tensor's principal value of largest size. A coupling is the size of eQVzz/h, for the isotope's tabulated quadrupole moment Q (Stone, IAEA, INDC(NDS)-0833, 2021). A site's number counts its element's sites in the structure's order."], "caution": "Some of these results are doubtful; see the notes after them.", "structure": {"cell": {"a": 3.575, "b": 22.259, "c": 3.587}, "sites": [["Zr", "4c", 0, 0.1576, 0.25], ["Cu", "4c", 0, 0.5425, 0.25], ["Cu", "4c", 0, 0.9588, 0.25], ["P", "4c", 0, 0.3881, 0.25], ["P", "4c", 0, 0.7499, 0.25]], "relaxed_in": "r²SCAN", "starting_structure": "a calculated one from the Alexandria database"}, "values": {"sites": {"Zr": {"Vzz_1e21_V_per_m2": -0.39, "asymmetry": 0.31, "isotope": "91Zr", "quadrupole_coupling_size_MHz": 1.68, "highest_NQR_line_MHz": 0.495}, "Cu1": {"Vzz_1e21_V_per_m2": -1.72, "asymmetry": 0.53, "Vzz_axis": "along a", "isotope": "63Cu", "quadrupole_coupling_size_MHz": 9.17, "highest_NQR_line_MHz": 4.8}, "Cu2": {"Vzz_1e21_V_per_m2": 1.09, "asymmetry": 0.92, "Vzz_axis": "along a", "isotope": "63Cu", "quadrupole_coupling_size_MHz": 5.8, "highest_NQR_line_MHz": 3.28}, "P1": {"Vzz_1e21_V_per_m2": 2.19, "asymmetry": 0.14}, "P2": {"Vzz_1e21_V_per_m2": -9.08, "asymmetry": 0.03}}}, "ground_state": {"method": "r²SCAN", "program": "dft", "energy_above_hull_meV_per_atom": 79, "magnetic_order": "none"}, "notes_on_the_results": {"notes": ["By Löwdin's projections, Cu1's d orbitals hold 9.75 electrons, and dxy + dx²−y² − (dxz + dyz)/2 − dz² is −0.04, with z along the axis of Vzz; Cu2's d orbitals hold 9.76 electrons, and dxy + dx²−y² − (dxz + dyz)/2 − dz² is +0.03, with z along the axis of Vzz. These counts move charge from anions to cations, so they compare only between sites with like neighbours, and to about 0.03 electron. A positive imbalance makes Vzz more positive, but uneven p orbitals, which aren't counted, often outweigh it.", "At Zr, P1 and P2, a coarser mesh of k-points may change the gradient by up to a quarter, or by 0.04 × 10²¹ V/m² where it is small.", "Where the asymmetry is near 1, Vzz's sign and axis say little.", "The remaining notes are on the crystal's structure and ground state.", "The crystal lies 79 meV per atom above another structure of this formula, one from the Materials Project in space group P-3m1."]}, "run_times": {"this_property": ["r²SCAN single point with electric field gradients, 2 runs (10 atoms): 15 s (1,440 k-points) and 31 s (3,060 k-points) on 16 vCPUs (AMD EPYC).", "r²SCAN single point (10 atoms, 630 k-points): 45 s on 4 vCPUs (Intel Xeon).", "Together these used 15 vCPU-minutes."]}}